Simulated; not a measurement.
{"formula": "KFeHBP2O9", "space_group": "P-1", "property": "band gap", "method": {"name": "HSE06, without phonons or spin–orbit coupling", "program": "dft", "known_error": "In our tests on 44 magnetic insulators of 3d metals, HSE06 missed the measured gap, mostly an edge of absorption, by 0.7 eV on average, and was usually too wide."}, "notes": ["Whether the gap is direct is judged in the zone of the magnetic cell, which is twice as large as the crystal's primitive cell and folds its bands.", "Excitations within a partly filled d shell can absorb light far below this gap.", "The remaining notes are on the crystal's structure and ground state.", "r²SCAN+U can choose the wrong magnetic order, or give one to a crystal that really has none."], "values": {"band_gap_eV": 4.19, "gap_type": "direct", "least_direct_gap_eV": 4.19, "sizes_of_the_largest_moments_within_atomic_spheres_μB": {"Fe": 4.1}}, "structure": {"cell": {"a": 5.168, "b": 8.07, "c": 8.355, "alpha": 87.28, "beta": 80.22, "gamma": 86.6}, "sites": [["K", "2i", 0.2231, 0.3248, 0.1121], ["Fe", "2i", 0.2329, 0.8037, 0.1904], ["H", "2i", 0.035, 0.8411, 0.4947], ["B", "2i", 0.3788, 0.7361, 0.5534], ["P", "2i", 0.2811, 0.9389, 0.8134], ["P", "2i", 0.2998, 0.4207, 0.6982], ["O", "2i", -0.0082, 0.0055, 0.2241], ["O", "2i", 0.05, 0.3578, 0.798], ["O", "2i", 0.2109, 0.811, 0.4412], ["O", "2i", 0.2298, 0.6047, 0.6519], ["O", "2i", 0.2511, 0.8043, 0.9511], ["O", "2i", 0.3711, 0.325, 0.5381], ["O", "2i", 0.4484, 0.8566, 0.6615], ["O", "2i", 0.4332, 0.0826, 0.8515], ["O", "2i", 0.4715, 0.5907, 0.2077]], "relaxed_in": "r²SCAN+U (U = 2.5 eV on Fe)", "starting_structure": "a calculated one from the Materials Project"}, "ground_state": {"method": "r²SCAN+U", "program": "dft", "energy_above_hull_meV_per_atom": 0, "band_gap_eV": 3.03, "magnetic_order": "antiferromagnetic"}, "run_times": {"this_property": ["HSE06 single point with band energies (60 atoms, 8 k-points, bands at 6 k-points, spin-polarised): 1.9 min on 32 vCPUs (AMD EPYC)."]}}